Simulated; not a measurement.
{"material": "amorphous SiO₂/largely crystalline HfO₂ with an oxide layer of Hg", "family": "dipole layers between amorphous silica and largely crystalline hafnia", "design": {"dopant": "Hg", "codopant": null, "share": 50}, "added_cations_1e14_per_cm2": {"Hg": 7.26}, "method": "Learned potentials made this structure. NEP89 quenched the two films, and PET-MAD relaxed them, and then, with every mass set to 25 u, melted the middle of the stack at 5000 K, held it at 3200 K for 4.5 ps, cooled it to 1400 K in 9 ps and then to 100 K, and relaxed it. r²SCAN at 500 eV (PAW, Γ point, dipole correction) then relaxed it for up to 12 steps, towards 0.12 eV/Å. Atoms tagged 0 stayed where the potentials put them, and those tagged 2 moved as one body. The undoped stacks' and crystalline oxides' values were calculated beforehand in the DFT code, with the same PAW files. A threshold shift is the vacuum step of a blank, which is the same stack with a layer of HfO₂, less this stack's.", "check_against_measurements": "This method missed its check: for six elements, differences between mean shifts were 0.32 V off, where 0.25 was allowed and predicting no change gives 0.44. That supports a large change's direction, and not its size. The other quantities are unchecked. No measured shift was compared for Hg.", "limits": "There is no silicon channel, gate metal or fixed charge, and the layer was put at the interface by hand. The potentials have no explicit long-range electrostatics. PET-MAD's energies favour large dipoles more than r²SCAN's do, so it probably exaggerates differences between layers. The slab's free faces can set its gap. The melt's height is fixed by an assumed volume for each oxide, which the added thickness mostly repeats.", "note": "This is one small glass. Its step scatters from glass to glass by 0.6 to 1.2 V, depending on the layer, so only the mean of many is a prediction. A state's shares are as the DFT code divides it among the atoms, and another division would give other shares.", "zero_of_the_shifts": "The blank only adds HfO₂ to HfO₂, which should shift nothing, yet its vacuum step lies 0.26 ± 0.05 V from that of the stack with no layer, for an unknown cause. So the zero of these shifts is unsure by about that much, and those from the blank were mostly more negative than the measured ones.", "r2SCAN": {"vacuum_step_hafnia_less_silica_eV": -0.577, "slab_gap_eV": 2.366, "highest_filled_state_shares": {"O": 0.82, "Si": 0.0, "Hf": 0.04, "Hg": 0.13}, "lowest_empty_state_shares": {"O": 0.5, "Si": 0.02, "Hf": 0.02, "Hg": 0.45}, "threshold_shift_V": -0.197, "largest_force_left_eV_per_angstrom": 0.077, "dopants": {"Hg": {"effective_coordination_number": 2.78, "oxygen_bond_angstrom": 2.159, "share_of_its_oxygens_on_Si": 0.53, "share_of_its_oxygens_on_Hf": 0.71}}, "Si_O_Si_bridges": 42, "oxygens_on_one_Si": 12, "O_O_bonds": 1}, "structure_from_the_learned_potentials": {"cell_angstrom": [10.5, 10.5, 29.0], "elements": "O O O O O O Si O O O O Si O Si O O O O O O Si Si O O O Si O O Si Si O O Si O O O Si Si O O O Si O Si O Si O O O O O Si Si Si O O Si Si O Si O Si O Si O O O Si O O O Si O O O Hf O O O Hf Hf Hf O O O Hf Hf O O O O O O O O O O O Hf O O Hf O Hf O Hf O O Hf Hf O O Hf O O Hf Hf Hf O O O O O Hf Hf Hf O O O O O O Hf O O O Hf Hf O O Hf Hf O O O O Hg Hg Hg O Hg Hg O Hg O O Hg O O Hg", "tags": "1000110101101101010001000110101111010011010010111001100011011011001000101211222212112122121222211111122121122121211221122221211112122112111222121111111111111111", "positions_angstrom": [[1.056, 3.645, 17.714], [0.661, 9.747, 8.14], [6.392, 0.08, 5.875], [7.056, 6.276, 7.765], [9.361, 1.429, 11.875], [6.629, 4.394, 9.685], [3.548, 4.322, 8.386], [1.07, 7.735, 12.731], [1.014, 5.761, 5.517], [3.478, 4.384, 16.856], [9.071, 8.328, 9.182], [2.032, 4.522, 5.816], [5.027, 6.883, 11.484], [7.652, 9.077, 9.555], [0.21, 8.219, 6.022], [8.745, 2.206, 9.449], [8.786, 9.761, 6.864], [3.727, 5.48, 9.476], [6.623, 9.384, 8.289], [3.448, 2.837, 9.034], [7.683, 5.137, 8.696], [5.75, 8.33, 11.593], [4.848, 4.446, 7.417], [6.923, 8.059, 5.939], [3.56, 4.6, 5.164], [9.82, 6.875, 9.298], [4.831, 4.28, 11.526], [0.083, 6.417, 7.928], [1.672, 9.903, 9.463], [8.781, 2.547, 7.889], [0.382, 6.685, 10.478], [10.14, 7.839, 15.015], [1.616, 7.334, 11.261], [4.893, 9.579, 11.053], [0.452, 0.403, 5.761], [9.848, 9.594, 12.847], [10.4, 6.648, 6.318], [6.131, 1.59, 6.442], [1.164, 1.004, 13.189], [8.963, 7.076, 12.809], [1.228, 3.154, 5.367], [10.101, 8.067, 13.386], [7.602, 1.926, 7.001], [0.953, 1.858, 6.328], [2.14, 8.502, 10.221], [5.069, 4.354, 5.81], [8.718, 5.793, 9.73], [6.994, 8.075, 10.607], [3.95, 1.79, 13.766], [2.431, 1.623, 6.937], [10.278, 2.245, 7.382], [0.104, 0.375, 12.148], [8.177, 1.487, 10.765], [3.51, 1.493, 8.13], [5.62, 2.829, 5.49], [5.017, 1.381, 7.596], [9.102, 7.918, 16.305], [6.46, 3.951, 11.253], [8.871, 6.285, 5.832], [4.087, 5.67, 11.033], [0.824, 0.131, 10.67], [7.275, 6.494, 6.173], [7.305, 4.7, 12.377], [2.361, 3.22, 16.846], [2.263, 4.556, 7.428], [8.531, 4.134, 7.757], [7.841, 10.476, 10.341], [10.399, 9.663, 6.694], [6.222, 5.468, 5.418], [3.064, 0.186, 8.939], [2.14, 2.652, 15.36], [7.186, 9.444, 6.754], [2.989, 9.286, 14.002], [3.987, 10.31, 23.824], [5.697, 1.567, 18.057], [7.436, 5.517, 17.636], [9.223, 2.664, 21.822], [7.483, 7.87, 23.778], [7.489, 10.313, 23.826], [5.734, 3.912, 23.406], [5.539, 2.764, 19.727], [7.486, 1.253, 22.301], [2.656, 6.129, 11.66], [7.407, 8.983, 18.715], [3.985, 2.618, 23.773], [2.529, 0.472, 14.927], [3.989, 6.498, 22.3], [9.236, 0.134, 22.012], [2.751, 2.026, 17.92], [3.984, 5.061, 23.832], [7.417, 9.317, 20.156], [2.229, 2.658, 21.821], [0.49, 5.057, 23.836], [9.231, 7.912, 21.821], [5.738, 0.135, 22.009], [7.459, 2.116, 20.124], [0.487, 4.065, 20.224], [6.181, 8.481, 13.179], [0.002, 0.124, 17.809], [2.549, 6.831, 18.117], [7.48, 6.632, 20.144], [5.739, 9.163, 23.398], [5.732, 2.661, 21.818], [2.012, 2.896, 19.762], [7.484, 5.062, 23.836], [9.352, 2.863, 19.699], [9.113, 1.704, 17.872], [0.48, 2.615, 23.777], [9.233, 3.912, 23.411], [4.147, 5.527, 18.398], [5.738, 5.382, 22.016], [9.323, 7.024, 17.731], [7.486, 6.501, 22.306], [5.994, 4.344, 18.585], [4.775, 5.746, 14.573], [2.24, 9.16, 23.399], [0.49, 6.495, 22.304], [5.878, 7.94, 19.706], [2.022, 9.835, 18.532], [2.245, 7.907, 21.814], [7.479, 2.619, 23.779], [3.993, 7.868, 23.772], [9.238, 5.385, 22.024], [9.114, 7.982, 19.72], [3.986, 1.249, 22.299], [2.384, 8.137, 19.593], [4.068, 6.766, 20.177], [7.73, 7.073, 15.932], [0.476, 1.506, 19.944], [0.495, 7.866, 23.771], [4.321, 9.182, 19.336], [2.238, 5.38, 22.014], [9.237, 9.164, 23.404], [3.939, 1.457, 20.152], [8.735, 4.445, 18.673], [0.488, 10.307, 23.83], [7.332, 2.15, 16.974], [3.849, 0.309, 18.209], [0.531, 7.094, 20.13], [2.234, 0.132, 22.01], [0.485, 1.247, 22.303], [2.236, 3.911, 23.406], [9.179, 9.451, 16.769], [5.739, 7.91, 21.814], [1.041, 0.227, 16.139], [6.86, 2.331, 11.286], [0.516, 5.605, 18.387], [4.302, 3.789, 14.168], [3.719, 7.476, 14.353], [5.726, 6.766, 17.986], [4.441, 0.566, 12.276], [6.712, 10.065, 14.315], [3.725, 4.049, 19.718], [6.962, 6.24, 13.987], [3.953, 0.096, 16.291], [7.205, 1.126, 15.382], [0.606, 3.166, 13.721], [10.13, 9.538, 19.398], [7.347, 4.026, 16.311], [9.662, 5.035, 12.814]]}, "structure_after_r2SCAN": {"cell_angstrom": [10.5, 10.5, 29.0], "elements": "O O O O O O Si O O O O Si O Si O O O O O O Si Si O O O Si O O Si Si O O Si O O O Si Si O O O Si O Si O Si O O O O O Si Si Si O O Si Si O Si O Si O Si O O O Si O O O Si O O O Hf O O O Hf Hf Hf O O O Hf Hf O O O O O O O O O O O Hf O O Hf O Hf O Hf O O Hf Hf O O Hf O O Hf Hf Hf O O O O O Hf Hf Hf O O O O O O Hf O O O Hf Hf O O Hf Hf O O O O Hg Hg Hg O Hg Hg O Hg O O Hg O O Hg", "tags": "1000110101101101010001000110101111010011010010111001100011011011001000101211222212112122121222211111122121122121211221122221211112122112111222121111111111111111", "positions_angstrom": [[0.832, 3.968, 17.356], [0.661, 9.747, 8.14], [6.392, 0.08, 5.875], [7.056, 6.276, 7.765], [9.326, 1.499, 11.844], [6.612, 4.393, 9.646], [3.548, 4.322, 8.386], [1.071, 7.783, 12.698], [1.014, 5.761, 5.517], [3.251, 4.768, 16.568], [9.045, 8.336, 9.163], [2.032, 4.522, 5.816], [4.944, 6.999, 11.433], [7.634, 9.088, 9.565], [0.21, 8.219, 6.022], [8.72, 2.212, 9.439], [8.786, 9.761, 6.864], [3.719, 5.51, 9.444], [6.623, 9.384, 8.289], [3.448, 2.837, 9.034], [7.683, 5.137, 8.696], [5.712, 8.427, 11.568], [4.848, 4.446, 7.417], [6.923, 8.059, 5.939], [3.56, 4.6, 5.164], [9.807, 6.896, 9.284], [4.823, 4.352, 11.488], [0.083, 6.417, 7.928], [1.669, 9.921, 9.448], [8.781, 2.547, 7.889], [0.377, 6.734, 10.451], [10.085, 7.948, 14.908], [1.616, 7.369, 11.242], [4.921, 9.697, 10.983], [0.452, 0.403, 5.761], [9.895, 9.697, 12.78], [10.4, 6.648, 6.318], [6.131, 1.59, 6.442], [1.206, 1.178, 12.982], [8.942, 7.218, 12.662], [1.228, 3.154, 5.367], [10.089, 8.16, 13.289], [7.602, 1.926, 7.001], [0.953, 1.858, 6.328], [2.146, 8.537, 10.214], [5.069, 4.354, 5.81], [8.72, 5.798, 9.728], [6.963, 8.089, 10.604], [3.913, 2.018, 13.585], [2.431, 1.623, 6.937], [10.278, 2.245, 7.382], [0.102, 0.478, 12.06], [8.136, 1.511, 10.755], [3.51, 1.493, 8.13], [5.62, 2.829, 5.49], [5.017, 1.381, 7.596], [8.973, 8.208, 16.097], [6.433, 3.978, 11.218], [8.871, 6.285, 5.832], [4.069, 5.735, 11.003], [0.774, 0.183, 10.579], [7.275, 6.494, 6.173], [7.303, 4.751, 12.298], [2.182, 3.56, 16.555], [2.263, 4.556, 7.428], [8.531, 4.134, 7.757], [7.826, 10.489, 10.346], [10.399, 9.663, 6.694], [6.222, 5.468, 5.418], [3.064, 0.186, 8.939], [2.081, 2.917, 15.085], [7.186, 9.444, 6.754], [2.961, 9.476, 13.836], [3.799, 10.696, 23.517], [5.536, 1.985, 17.754], [7.232, 5.893, 17.38], [9.035, 3.05, 21.515], [7.295, 8.256, 23.471], [7.301, 10.699, 23.519], [5.546, 4.297, 23.099], [5.36, 3.159, 19.43], [7.298, 1.639, 21.994], [2.622, 6.136, 11.619], [7.232, 9.343, 18.394], [3.797, 3.003, 23.466], [2.49, 0.701, 14.713], [3.801, 6.884, 21.993], [9.048, 0.52, 21.705], [2.594, 2.388, 17.632], [3.796, 5.447, 23.525], [7.247, 9.697, 19.834], [2.041, 3.043, 21.514], [0.302, 5.443, 23.529], [9.043, 8.297, 21.514], [5.55, 0.52, 21.702], [7.272, 2.479, 19.821], [0.299, 4.418, 19.892], [6.136, 8.613, 13.141], [-0.116, 0.484, 17.533], [2.37, 7.253, 17.803], [7.288, 6.998, 19.821], [5.551, 9.549, 23.091], [5.544, 3.047, 21.511], [1.836, 3.263, 19.463], [7.296, 5.448, 23.529], [9.171, 3.201, 19.385], [8.952, 2.026, 17.574], [0.292, 3.001, 23.47], [9.045, 4.298, 23.104], [3.943, 5.923, 18.106], [5.55, 5.768, 21.709], [9.137, 7.328, 17.516], [7.298, 6.887, 21.999], [5.78, 4.758, 18.314], [4.796, 5.964, 14.427], [2.052, 9.546, 23.092], [0.302, 6.881, 21.996], [5.693, 8.323, 19.398], [1.879, 10.241, 18.271], [2.057, 8.292, 21.507], [7.291, 3.005, 23.472], [3.805, 8.254, 23.465], [9.05, 5.771, 21.717], [8.932, 8.35, 19.433], [3.798, 1.634, 21.992], [2.186, 8.521, 19.304], [3.877, 7.145, 19.869], [7.565, 7.448, 15.7], [0.306, 1.854, 19.618], [0.307, 8.252, 23.463], [4.137, 9.57, 19.106], [2.05, 5.765, 21.706], [9.049, 9.55, 23.097], [3.773, 1.85, 19.854], [8.507, 4.733, 18.341], [0.3, 10.692, 23.522], [7.188, 2.525, 16.692], [3.712, 0.681, 17.967], [0.346, 7.418, 19.835], [2.046, 0.517, 21.703], [0.297, 1.633, 21.996], [2.047, 4.297, 23.099], [9.086, 9.757, 16.471], [5.551, 8.296, 21.507], [0.957, 0.543, 15.883], [6.816, 2.355, 11.261], [0.383, 5.94, 18.065], [4.313, 3.992, 14.114], [3.71, 7.681, 14.246], [5.518, 7.162, 17.676], [4.449, 0.72, 12.172], [6.616, 10.254, 14.246], [3.517, 4.436, 19.411], [6.993, 6.332, 13.847], [3.912, 0.365, 16.073], [7.088, 1.432, 15.14], [0.709, 3.414, 13.396], [10.022, 9.853, 19.085], [7.13, 4.407, 16.012], [9.643, 5.156, 12.456]]}, "run_times": ["melt and quench of 2 cells with the learned potential PET-MAD, 64 runs (160 atoms): 2,447 to 7,797 s each on 4 vCPUs (AMD EPYC, Intel Xeon).", "r²SCAN relaxation, 121 runs (160 atoms): 114 to 1,939 s each on 16 vCPUs (AMD EPYC, Intel Xeon).", "HSE06 single point, 3 runs (160 atoms): 553 to 1,151 s each on 16 vCPUs (AMD EPYC, Intel Xeon)."]}